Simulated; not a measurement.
{"title": "On amorphous ZrF₄, one Zr atom takes 1 OCH₃ in exchange for the surface's halide", "sort": "ligand exchange", "process": "A model of a step in thermal atomic layer etching. Materials and reagents are varied systematically, so this pair needn't be a known or workable etch.", "surface": "amorphous ZrF₄. The reacting atom is one of the top Zr atoms, chosen for its low coordination. It starts with 6 F as neighbours, of which 1 F is terminal.", "notation": "Each energy is that of its equation's right side less the left, so it's negative where energy is released. What isn't in square brackets is a gas.", "series": [{"series": "On fluorides and fluorinated surfaces, a metal atom takes 1 OCH₃ in exchange for the surface's halide", "what_changes": "the surface", "here": "amorphous ZrF₄"}, {"series": "On surfaces of ZrF₄, a metal atom takes 1 OCH₃ in exchange for the surface's halide", "what_changes": "the face or the site", "here": "amorphous ZrF₄"}, {"series": "On amorphous ZrF₄, one Zr atom takes 1 of an anionic ligand in exchange for the surface's halide", "what_changes": "the ligand", "here": "OCH₃"}, {"series": "On amorphous ZrF₄, one Zr atom takes one OCH₃ after another", "what_changes": "their number", "here": 1}], "method": {"slab": "The slab is the lowest of 16 melts that were quenched within about 25 ps by the learned potential PET-MAD with D3(BJ). Both its sides were relaxed in r²SCAN+rVV10 before its lowest atoms were held. For this record DFT relaxed all but the 29 held atoms of the slab's 105 (Zr₂₁F₈₄), in a periodic cell of 11.80 by 11.80 Å at 90° (1.39 nm²) that is 32.5 Å high.", "dft": "Plane-wave PAW DFT in our DFT code, with a cutoff of 570 eV (around which the plane waves fade out), the Γ point alone, Gaussian smearing of 0.02 eV and a dipole correction. Each gas is one molecule in a box, at the same cutoff. Structures were converged on r²SCAN+rVV10's own forces, to 0.03 eV/Å unless a doubt says otherwise, by our optimiser, in which a learned potential only chooses the next point. Each energy is then a single point with a search for lower electronic states, magnetic ones included. The values in HSE06-D3(BJ), rev-vdW-DF2, RPBE and ωB97M-V are such single points on r²SCAN+rVV10's structures, and not those methods' own minima or saddles. RPBE has no dispersion term, so can put a state that dispersion binds, as it does a large adsorbed molecule, far too high.", "search": "Each changed surface was searched with the potential PET-MAD-S 1.6, learned from r²SCAN without spin, with D3(BJ) added, in 144 to 480 relaxations from random starts, short hot dynamics, ligands placed anew and hops of anions. Only forms in which every ligand is whole and bonded to the reacting atom, and no other metal atom has moved by over 1.6 Å, were counted. Those counts include a deeper search, from new starts and with more moves of anions, for the surface without its Zr atom and 4 F. Molecules' shapes and spins were searched with the learned potential OrbMol-v2. DFT relaxed the lowest one or few of each, and its own lowest is given. A lower form may exist."}, "known_errors": ["This sort missed our check against the temperatures at which chlorosilanes and TiCl₄ begin to etch fluoride powders, which tests only an order. Over 17 cases, the energy of an atom's whole removal from one flat face in r²SCAN+rVV10 put 28 of 38 like pairs (74%) in the measured order, where the mark was 75% and chance gives 50%. Those cases rest on seven slabs, and no other ligand or sort of surface was tested.", "Those repeats were made without any deeper search. On halides, slabs with 1.5 to 2.1 times the atoms changed 12 cases' energies by 0.076 eV on average (2.1% of their mean size), and by at most 0.22. VASP, on the same structures and where it found the same total moments, changed 26 cases' energies by 0.035 eV on average (1.3% of their mean size), and by at most 0.18. A finer k-mesh changed 24 cases' energies by 0.007 eV on average (0.2% of their mean size), and by at most 0.08.", "With two or more ligands on the atom, one search alone can miss a far lower form. ", "Molecules and crystals passed our check of the changes between like cases, against measured or tabulated enthalpies, which include the vibrations that these energies lack. r²SCAN+rVV10's mean errors, with their shares of the enthalpies' mean size, were 0.17 eV (5%) for 19 sublimations of halides, 0.10 eV (9%) for 13 gaseous dimers and adducts, 0.31 eV (33%) for 9 gas reactions that each exchange two to four F for Cl (half of it from InF₃ alone) and 0.33 eV (35%) for 4 reactions that form gaseous acetylacetonates. In the first two groups its values mostly lie above the enthalpies. On r²SCAN+rVV10's structures the four shares were 4, 8, 50 and 52% in HSE06-D3(BJ); 11, 10, 39 and 46% in rev-vdW-DF2; 43, 42, 41 and 53% in RPBE; 4, 5, 35 and 24% in ωB97M-V.", "Energies are electronic ones, extrapolated to no smearing, with no zero-point, thermal or entropy terms and no spin–orbit coupling. They hold for this slab and coverage, and the slab's size wasn't varied for this case.", "These are differences between minima. No barrier was calculated, nor any decomposition of the ligands, and each gas is the one written molecule, though some would condense or form larger ones."], "doubts": ["An amorphous surface has many unlike sites, and this is one site of one small model."], "values": [{"quantity": "energy to take up the last ligand from its acid", "definition": "[the starting surface] + CH₃OH → [the surface with 1 OCH₃ on its Zr atom and 1 F fewer] + HF", "eV": {"r²SCAN+rVV10": 0.03, "HSE06-D3(BJ)": -0.02, "rev-vdW-DF2": 0.01, "RPBE": 0.15, "ωB97M-V": 0.02}, "agreement": "The 4 methods with dispersion lie on both sides of zero, and span 0.05 eV."}, {"quantity": "energy for the atom to leave with its ligands", "definition": "[the surface with 1 OCH₃ on its Zr atom and 1 F fewer] → [the surface without its Zr atom and 4 F] + ZrF₃(OCH₃)", "eV": {"r²SCAN+rVV10": 3.32, "HSE06-D3(BJ)": 3.08, "rev-vdW-DF2": 2.72, "ωB97M-V": 3.31}}, {"quantity": "energy for the atom to leave as its plain halide", "definition": "[the starting surface] → [the surface without its Zr atom and 4 F] + ZrF₄", "eV": {"r²SCAN+rVV10": 2.97, "HSE06-D3(BJ)": 2.73, "rev-vdW-DF2": 2.39, "ωB97M-V": 2.97}}, {"quantity": "energy of the whole removal from this site", "definition": "[the starting surface] + CH₃OH → [the surface without its Zr atom and 4 F] + ZrF₃(OCH₃) + HF", "eV": {"r²SCAN+rVV10": 3.35, "HSE06-D3(BJ)": 3.05, "rev-vdW-DF2": 2.73, "ωB97M-V": 3.33}}, {"quantity": "energy to take up the last ligand from another reagent", "definition": "[the starting surface] + Si(CH₃)₃(OCH₃) → [the surface with 1 OCH₃ on its Zr atom and 1 F fewer] + SiF(CH₃)₃", "eV": {"r²SCAN+rVV10": -0.51, "HSE06-D3(BJ)": -0.53, "rev-vdW-DF2": -0.49, "RPBE": -0.47, "ωB97M-V": -0.5}, "agreement": "The 4 methods with dispersion agree on the sign, and span 0.04 eV, or 8% of r²SCAN+rVV10's value. RPBE, without dispersion, has the same sign as r²SCAN+rVV10."}, {"quantity": "energy of the whole removal from this site by that reagent", "definition": "[the starting surface] + Si(CH₃)₃(OCH₃) → [the surface without its Zr atom and 4 F] + ZrF₃(OCH₃) + SiF(CH₃)₃", "eV": {"r²SCAN+rVV10": 2.8, "HSE06-D3(BJ)": 2.55, "rev-vdW-DF2": 2.23, "ωB97M-V": 2.81}}], "states": {"about": "All of these are r²SCAN+rVV10's, unless a key names another method. An atom's number is its place in the cell, and a bonded neighbour is any atom within about 1.3 times the sum of the covalent radii. A slab's gap and edges are those of the whole thin slab at its k-points, surface states and underside included, so they aren't the material's own. Where a molecule has no bound empty level, its LUMO is a state of its box. The dipole is the whole cell's, and is positive where its positive end is on top. Numbers differ from state to state. Positions are those of the reacting atom, its ligands and their bonded neighbours, or of the atoms around a vacancy, with the vacuum along +z.", "each": [{"state": "the starting surface", "formula": "Zr₂₁F₈₄", "bonded_neighbours_Å": {"Zr91": "F26 1.87, F61 2.02, F31 2.03, F56 2.04, F35 2.05, F71 2.12"}, "bonds_that_tie_it_to_the_surface_Å": {"Zr91": [2.02, 2.03, 2.04, 2.05, 2.12]}, "bader_charges_e": {"Zr91": 2.89}, "gap_eV": {"r²SCAN+rVV10": 5.57, "HSE06-D3(BJ)": 7.06}, "band_edges_from_the_vacuum_eV": {"r²SCAN+rVV10": {"highest_filled": -10.66, "lowest_empty": -5.09}, "HSE06-D3(BJ)": {"highest_filled": -11.84, "lowest_empty": -4.78}}, "dipole_e_Å": -0.31, "positions_Å": "F26 0.28 5.49 17.56; F31 -1.58 5.10 15.17; F35 2.39 5.20 15.39; F56 0.40 7.38 15.39; F61 0.55 3.36 15.47; F71 0.56 5.50 13.59; Zr91 0.37 5.36 15.69"}, {"state": "the surface with 1 OCH₃ on its Zr atom and 1 F fewer", "formula": "Zr₂₁CH₃OF₈₃", "other_starts_relaxed_by_dft_lie_higher_by_eV": [0.0, 0.0, 0.02], "bonded_neighbours_Å": {"Zr90": "O105 1.87, F60 2.04, F30 2.06, F55 2.06, F34 2.07, F70 2.12"}, "bonds_that_tie_it_to_the_surface_Å": {"Zr90": [2.04, 2.06, 2.06, 2.07, 2.12]}, "ligands'_bonds_to_metal_atoms_Å": ["OCH₃: O105–Zr90 1.87"], "rise_from_its_starting_place_Å": 0.0, "bader_charges_e": {"Zr90": 2.82, "O105": -1.18, "sum over the ligands": -0.51}, "gap_eV": {"r²SCAN+rVV10": 4.36, "HSE06-D3(BJ)": 5.51}, "band_edges_from_the_vacuum_eV": {"r²SCAN+rVV10": {"highest_filled": -8.59, "lowest_empty": -4.23}, "HSE06-D3(BJ)": {"highest_filled": -9.43, "lowest_empty": -3.92}}, "dipole_e_Å": 0.36, "positions_Å": "F30 -1.61 5.12 15.15; F34 2.40 5.19 15.38; F55 0.41 7.40 15.38; F60 0.54 3.35 15.41; F70 0.56 5.51 13.58; Zr90 0.36 5.37 15.69; O105 0.24 5.42 17.55; C106 0.14 5.50 18.96; H107 0.72 4.69 19.41; H108 0.53 6.46 19.29; H109 -0.90 5.41 19.25"}, {"state": "CH₃OH", "formula": "CH₄O", "bonded_neighbours_Å": {"H1": "O2 0.96"}, "bader_charges_e": {"H1": 0.56, "O2": -1.11}}, {"state": "HF", "formula": "HF", "bonded_neighbours_Å": {"H1": "F2 0.92"}, "bader_charges_e": {"H1": 0.72, "F2": -0.72}}, {"state": "the surface without its Zr atom and 4 F", "formula": "Zr₂₀F₈₀", "other_starts_relaxed_by_dft_lie_higher_by_eV": [0.04, 0.15, 0.18, 0.2], "bonded_neighbours_Å": {"F26": "Zr81 1.88", "F67": "Zr86 2.07, Zr82 2.27", "Zr81": "F26 1.88, F5 2.03, F22 2.06, F23 2.13, F55 2.13, F24 2.14, F15 2.39", "Zr82": "8 F at 1.87 to 2.27", "Zr86": "8 F at 2.04 to 2.71", "F34": "Zr90 1.88", "Zr100": "F20 1.88, F30 1.91, F47 2.07, F39 2.08, F45 2.10, F68 2.21", "Zr91": "F40 1.86, F33 2.06, F15 2.08, F19 2.12, F18 2.14, F1 2.26, F58 2.27"}, "gap_eV": {"r²SCAN+rVV10": 5.75, "HSE06-D3(BJ)": 7.24}, "dipole_e_Å": -0.05, "positions_Å": "F26 10.08 4.78 15.34; F34 16.35 15.96 15.55; F67 12.20 6.80 13.77; Zr81 9.21 3.91 13.92; Zr82 11.97 9.03 14.14; Zr86 11.76 6.28 11.81; Zr91 7.92 8.02 14.15; Zr100 13.15 12.91 14.83"}, {"state": "ZrF₃(OCH₃)", "formula": "ZrCH₃OF₃", "bonded_neighbours_Å": {"Zr1": "O5 1.90, F4 1.91, F3 1.91, F2 1.91"}, "bader_charges_e": {"Zr1": 2.71, "F2": -0.71, "F3": -0.7, "F4": -0.7, "O5": -1.23}, "homo_lumo_gap_eV": {"r²SCAN+rVV10": 6.63, "HSE06-D3(BJ)": 7.82}, "positions_Å": "Zr1 7.88 7.59 8.80; F2 6.96 6.05 8.13; F3 7.50 7.82 10.66; F4 9.77 7.37 8.55; O5 7.30 9.13 7.85; C6 6.89 10.28 7.16; H7 7.75 10.81 6.76; H8 6.34 10.94 7.83; H9 6.23 9.99 6.33"}, {"state": "ZrF₄", "formula": "ZrF₄", "bonded_neighbours_Å": {"Zr1": "F5 1.90, F3 1.90, F2 1.90, F4 1.90"}, "bader_charges_e": {"Zr1": 2.75, "F5": -0.69}}, {"state": "Si(CH₃)₃(OCH₃)", "formula": "SiC₄H₁₂O", "bonded_neighbours_Å": {"Si1": "O14 1.65, C6 1.86, C10 1.87, C2 1.87"}, "bader_charges_e": {"Si1": 3.05, "C10": -0.73, "O14": -1.42}}, {"state": "SiF(CH₃)₃", "formula": "SiC₃H₉F", "bonded_neighbours_Å": {"Si1": "F2 1.61, C11 1.86, C3 1.86, C7 1.86"}, "bader_charges_e": {"Si1": 3.06, "F2": -0.88, "C11": -0.75}}]}, "run_times": ["r²SCAN+rVV10 relaxation in our DFT code, with the learned potential PET-MAD choosing the steps, 15 runs (100 to 109 atoms): 66 to 466 s each on 16 vCPUs (AMD EPYC, Intel Xeon).", "r²SCAN+rVV10 single point in our DFT code, with a search for lower electronic states, 15 runs (100 to 109 atoms): 83 to 688 s each on 16 vCPUs (AMD EPYC, Intel Xeon).", "search for low forms with the learned potential PET-MAD and D3(BJ), 6 runs (100 to 109 atoms): 994 to 4,433 s each on 16 vCPUs (AMD EPYC, Intel Xeon).", "rev-vdW-DF2 single point in our DFT code, with a search for lower electronic states, 4 runs (100 to 109 atoms): 84 to 153 s each on 16 vCPUs (AMD EPYC, Intel Xeon).", "RPBE single point in our DFT code, with a search for lower electronic states, 4 runs (100 to 109 atoms): 38 to 93 s each on 16 vCPUs (AMD EPYC, Intel Xeon, Intel Xeon 6975P-C).", "HSE06-D3(BJ) single point in our DFT code, with a search for lower electronic states, 4 runs (100 to 109 atoms): 17 to 20 s each on one H100.", "ωB97M-V single point in our DFT code, with a search for lower electronic states, 4 runs (100 to 109 atoms): 43 to 83 s each on one H100.", "search for a molecule's low forms with the learned potential OrbMol-v2, 6 runs (2 to 18 atoms): 9 to 34 s each on 8 vCPUs (AMD EPYC, Intel Xeon).", "r²SCAN+rVV10 relaxation of a molecule in our DFT code, with the learned potential OrbMol-v2 choosing the steps, 6 runs (2 to 18 atoms): 12 to 41 s each on 16 vCPUs (AMD EPYC, Intel Xeon).", "r²SCAN+rVV10 single point of a molecule in our DFT code, with a search for lower electronic states, 6 runs (2 to 18 atoms): 32 to 195 s each on 8 vCPUs (AMD EPYC, Intel Xeon).", "rev-vdW-DF2 single point of a molecule in our DFT code, with a search for lower electronic states, 6 runs (2 to 18 atoms): 18 to 96 s each on 8 vCPUs (AMD EPYC, Intel Xeon).", "RPBE single point of a molecule in our DFT code, with a search for lower electronic states, 6 runs (2 to 18 atoms): 9 to 71 s each on 8 vCPUs (AMD EPYC, Intel Xeon).", "HSE06-D3(BJ) single point of a molecule in our DFT code, with a search for lower electronic states, 3 runs (2 to 14 atoms): 19 to 38 s each on 8 vCPUs (AMD EPYC).", "ωB97M-V single point of a molecule in our DFT code, with a search for lower electronic states, 2 runs (2 to 6 atoms): 66 to 80 s each on 8 vCPUs (AMD EPYC).", "HSE06-D3(BJ) single point of a molecule in our DFT code, with a search for lower electronic states (9 atoms): 92 s on 16 vCPUs (Intel Xeon).", "ωB97M-V single point of a molecule in our DFT code, with a search for lower electronic states (9 atoms): 80 s on 16 vCPUs (AMD EPYC).", "HSE06-D3(BJ) single point of a molecule in our DFT code, with a search for lower electronic states, 2 runs (5 to 18 atoms): 10 to 12 s each on one H200.", "ωB97M-V single point of a molecule in our DFT code, with a search for lower electronic states, 3 runs (5 to 18 atoms): 14 to 20 s each on one H200.", "a run of our DFT code that needed more memory (14 atoms): 55 s on 8 vCPUs (AMD EPYC)."]}